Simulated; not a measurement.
{"property": "binding energies and charge levels of a defect pair", "host": "germanium", "formula": "Ge", "space_group": "Fd-3m", "defect": "As on a site of Ge next to a vacancy of Ge", "symbol": "As_Ge–v_Ge", "method": "The defects' values and the gaps are calculated by DFT, and not measured. The main ones are the hybrid HSE06's, with r²SCAN's beside them where those were obtained. The program is the DFT code, a plane-wave PAW code, at 420 eV, with one mean-value k-point in each supercell. In every functional the cell is held at r²SCAN's lattice, and the host's sites and the distances between them are r²SCAN's. At each charge r²SCAN relaxed many starts in the small cell (sites, bonds made or broken, spins and random moves), and the best of those in the main cell. HSE06 then relaxed the best few at the charges that might be stable, with further starts where a carrier might settle on one atom. In the main cell the lowest states' energies add r²SCAN's change from that k-point to a 2×2×2 mesh. Charged cells have Kumagai and Oba's correction (Phys. Rev. B 89, 195205), by our own code, with the static permittivity. Band edges are the perfect crystal's in the same functional, a hybrid's from a coarse mesh plus r²SCAN's change to a fine one, and they aren't shifted to the measured gap. As a check of the size, r²SCAN's lowest structures were relaxed again in the large cell. There is no spin–orbit coupling, dispersion term or vibrational energy. Each run's spin is collinear and fixed. Open shells with no net spin were tried only on dangling bonds in a covalent crystal, or where some moments had turned over by themselves. Holes on separate anions were mostly tried only with parallel spins, so their net spin is undecided.", "known_error": "Against 60 measured levels of pairs, most of them in Si and none a deep one in an oxide, this method's HSE06 missed by 0.09 eV on average and by at most 0.42, so close levels or spins may be in the wrong order, and 14 of the 60 came out metastable or at or beyond a band's edge. Against 18 measured binding energies HSE06 missed by 0.21 eV on average and by at most 0.74, nearly always binding too strongly. Other functionals' values weren't checked against measurements. Levels in wide-gap oxides and nitrides are probably less sure, since they move with the share of exact exchange. The large cell moved about 95% of r²SCAN's levels and bindings by 0.09 eV or less, though it tends to move a layered host's further. Searching 61 defects again, with three times the random moves, found a lower state in HSE06 for 5 of them, by 0.2 to 0.5 eV, and at 7 of 183 stable charges.", "definitions": "The two parts are nearest neighbours of their kinds of site, and an interstitial lies beside its partner or on an atom beside it. A binding energy is the separate parts' energy less the pair's, so it's positive where they attract. At a fixed charge the parts share it in the cheapest way that their counted states allow, which may leave a hole (h⁺) or an electron (e⁻) to the crystal. At a given Fermi level each has its own stable charge, and electrons come and go at that level. A neutral defect is the lowest of its neutral state and its charged ones with their carriers given to the crystal, at the band's edge or self-trapped. Each charge has the lowest sites, shape and spin that were found for it, so a level may join states on unlike sites. Levels are thermodynamic. Stable charges, structures and unlabelled values are HSE06's. A level at or just beyond an edge is of a localised state, and may lie inside the real gap, above all where HSE06's is too narrow. Another functional's values are for the same charges, from its own valence band, and may lie outside its own gap. They're left out where no such state was obtained in it, or its lowest isn't counted. A state isn't counted if a carrier has over 30% of its weight spread on the far half of the atoms, so shallow, hydrogen-like levels are missing, and such a donor or acceptor shows as charged across the gap. Nor is one in which the host breaks down at an extreme charge, by joining its anions with more holes than the parts bring or by further atoms leaving their sites, though most that have a milder charge's shape do count, as do most pairs with v_O at +2. Such states weren't searched in full. A state's energy is its cell's less the perfect cell's, with its electrons exchanged at the valence band's top and no reservoir for its atoms. Its nearest atoms are in Å from its middle. An atom's moment is the spin in its share of the cell, which can be a neighbour's dangling bond's. A small v is a vacancy.", "notes_with_values_in_HSE06_unless_they_name_another_method": ["Some of these results are doubtful; see the notes after them."], "band_gap_eV": {"HSE06": 0.75, "r2SCAN": 0.35}, "binding_energies": {"at_fixed_charge": [{"reaction": "As_Ge(+1) + v_Ge(-1) → As_Ge–v_Ge(0)", "binding_eV": {"HSE06": 0.94, "r2SCAN": 0.93, "r2SCAN_in_the_large_cell": 0.95}}, {"reaction": "As_Ge(+1) + v_Ge(-2) → As_Ge–v_Ge(-1)", "binding_eV": {"HSE06": 1.11, "r2SCAN": 1.11, "r2SCAN_in_the_large_cell": 1.15}}, {"reaction": "As_Ge(+1) + v_Ge(-3) → As_Ge–v_Ge(-2)", "binding_eV": {"HSE06": 1.3, "r2SCAN": 1.3, "r2SCAN_in_the_large_cell": 1.27}}, {"reaction": "As_Ge(+1) + v_Ge(-4) → As_Ge–v_Ge(-3)", "binding_eV": {"HSE06": 1.43}}], "by_fermi_level_in_HSE06": [{"fermi_level": "the valence band's top", "reaction": "As_Ge(+1) + v_Ge(0) + e⁻ → As_Ge–v_Ge(0)", "binding_eV": {"HSE06": 0.77}}, {"fermi_level": "mid-gap", "reaction": "As_Ge(+1) + v_Ge(-2) → As_Ge–v_Ge(-1)", "binding_eV": {"HSE06": 1.11}}, {"fermi_level": "the conduction band's bottom", "reaction": "As_Ge(+1) + v_Ge(-4) → As_Ge–v_Ge(-3)", "binding_eV": {"HSE06": 1.43}}], "between_neutral_defects_in_HSE06": {"binding_eV": {"HSE06": 1.52}, "with_their_carriers_in_the_crystal": ["As_Ge(+1)"]}}, "stable_charges_in_HSE06": [0, -1, -2, -3], "charge_transition_levels": [{"transition": "(0/-1)", "above_valence_band_eV": {"HSE06": 0.16, "r2SCAN": 0.06, "r2SCAN_in_the_large_cell": 0.03}, "below_conduction_band_in_HSE06_eV": 0.59}, {"transition": "(-1/-2)", "above_valence_band_eV": {"HSE06": 0.39, "r2SCAN": 0.26, "r2SCAN_in_the_large_cell": 0.27}, "below_conduction_band_in_HSE06_eV": 0.36}, {"transition": "(-2/-3)", "above_valence_band_eV": {"HSE06": 0.59}, "below_conduction_band_in_HSE06_eV": 0.16}], "parts_alone": {"As_Ge": {"stable_charges_in_HSE06": [1], "charge_transition_levels": []}, "v_Ge": {"stable_charges_in_HSE06": [0, -1, -2, -3, -4], "charge_transition_levels": [{"transition": "(0/-1)", "above_valence_band_eV": {"HSE06": 0.17, "r2SCAN": 0.11, "r2SCAN_in_the_large_cell": 0.1}, "below_conduction_band_in_HSE06_eV": 0.58}, {"transition": "(-1/-2)", "above_valence_band_eV": {"HSE06": 0.33, "r2SCAN": 0.24, "r2SCAN_in_the_large_cell": 0.24}, "below_conduction_band_in_HSE06_eV": 0.42}, {"transition": "(-2/-3)", "above_valence_band_eV": {"HSE06": 0.58, "r2SCAN": 0.46, "r2SCAN_in_the_large_cell": 0.39}, "below_conduction_band_in_HSE06_eV": 0.17}, {"transition": "(-3/-4)", "above_valence_band_eV": {"HSE06": 0.71, "r2SCAN": 0.59, "r2SCAN_in_the_large_cell": 0.55}, "below_conduction_band_in_HSE06_eV": 0.04}], "levels_at_or_just_beyond_an_edge_in_HSE06": [{"transition": "(+1/0)", "above_valence_band_eV": {"HSE06": -0.02, "r2SCAN": -0.18, "r2SCAN_in_the_large_cell": -0.07}, "below_conduction_band_in_HSE06_eV": 0.77}]}}, "states": [{"method": "HSE06, with r²SCAN's change to the finer mesh in its energy", "charge": 1, "stable_for_fermi_levels_eV": null, "net_spin_μB": 0, "structure": "One As lies on a 4-fold site of Ge, with 3 Ge at 2.49 Å. A 4-fold site of Ge is empty, 2.22 Å from the As.", "energy_eV": {"HSE06": 3737.018}, "of_which_Kumagai_Oba_correction_eV": -0.026}, {"method": "HSE06, with r²SCAN's change to the finer mesh in its energy", "charge": 0, "stable_for_fermi_levels_eV": [0.0, 0.16], "net_spin_μB": 1, "structure": "One As lies on a 4-fold site of Ge, with 3 Ge at 2.49 Å. A 4-fold site of Ge is empty, 2.22 Å from the As. Its largest moments, in μB, are 0.32 on Ge.", "energy_eV": {"HSE06": 3736.991}, "of_which_Kumagai_Oba_correction_eV": 0, "nearest_atoms": ["As 0.64 0.64 -0.64", "Ge 0.48 -1.98 1.81", "Ge -1.82 -1.98 -0.48", "Ge -1.94 0.61 1.93", "Ge -0.56 2.19 -2.17", "Ge 2.17 2.19 0.56", "Ge 2.18 -0.57 -2.17"]}, {"method": "HSE06, with r²SCAN's change to the finer mesh in its energy", "charge": -1, "stable_for_fermi_levels_eV": [0.16, 0.39], "net_spin_μB": 0, "structure": "One As lies on a 4-fold site of Ge, with 3 Ge at 2.48 Å. A 4-fold site of Ge is empty, 2.25 Å from the As.", "energy_eV": {"HSE06": 3737.152}, "of_which_Kumagai_Oba_correction_eV": 0.13, "nearest_atoms": ["As 0.65 -0.65 -0.65", "Ge -1.82 -0.49 1.82", "Ge 0.41 2.01 1.75", "Ge -1.75 2.02 -0.42", "Ge 2.16 -2.19 0.57", "Ge -0.57 -2.19 -2.16", "Ge 2.17 0.58 -2.17"], "next_state_found": {"method": "HSE06, with r²SCAN's change to the finer mesh in its energy", "higher_by_eV": {"HSE06": 0.04}, "net_spin_μB": 2, "structure": "One As lies on a 4-fold site of Ge, with 3 Ge at 2.48 Å. A 4-fold site of Ge is empty, 2.25 Å from the As. Its largest moments, in μB, are 0.31 on Ge, 0.30 on Ge and 0.14 on Ge."}}, {"method": "HSE06, with r²SCAN's change to the finer mesh in its energy", "charge": -2, "stable_for_fermi_levels_eV": [0.39, 0.59], "net_spin_μB": 1, "structure": "One As lies on a 4-fold site of Ge, with 3 Ge at 2.48 to 2.49 Å. A 4-fold site of Ge is empty, 2.23 Å from the As. Its largest moments, in μB, are 0.17 on Ge and 0.16 on Ge.", "energy_eV": {"HSE06": 3737.544}, "of_which_Kumagai_Oba_correction_eV": 0.373, "nearest_atoms": ["As -0.64 0.65 0.64", "Ge 1.78 0.46 -1.79", "Ge 1.80 -1.90 0.47", "Ge -0.47 -1.90 -1.81", "Ge -2.17 2.18 -0.58", "Ge 0.58 2.18 2.17", "Ge -2.17 -0.59 2.17"]}, {"method": "HSE06, with r²SCAN's change to the finer mesh in its energy", "charge": -3, "stable_for_fermi_levels_eV": [0.59, 0.75], "net_spin_μB": 0, "structure": "One As lies on a 4-fold site of Ge, with 3 Ge at 2.48 to 2.49 Å. A 4-fold site of Ge is empty, 2.22 Å from the As.", "energy_eV": {"HSE06": 3738.133}, "of_which_Kumagai_Oba_correction_eV": 0.729, "nearest_atoms": ["As -0.63 0.65 0.63", "Ge 1.75 0.43 -1.75", "Ge 1.82 -1.78 0.48", "Ge -0.48 -1.78 -1.82", "Ge 0.59 2.16 2.18", "Ge -2.18 2.16 -0.59", "Ge -2.16 -0.59 2.16"]}], "search": {"charges_tried": [-5, -4, -3, -2, -1, 0, 1, 2, 3], "r2SCAN_relaxations_in_the_small_cell": 433, "r2SCAN_relaxations_in_the_main_cell": 66, "HSE06_relaxations": 6}, "host_crystal": {"lattice": "relaxed in r²SCAN", "primitive_cell_Å": ["0.0000 2.8377 -2.8377", "-2.8373 -2.8377 0.0000", "0.0000 2.8377 2.8377"], "atoms_Å": ["Ge -2.1280 0.7094 -2.1283", "Ge -0.7093 2.1283 2.1283"], "static_permittivity_in_r2SCAN_xx_yy_zz": [17.6, 17.6, 17.6], "supercells": {"small": {"atoms": 64, "nearest_image_Å": 11.3}, "main": {"atoms": 216, "nearest_image_Å": 17.0, "matrix": [[3, 6, 3], [3, 0, 3], [3, 0, -3]], "k_point": [0.23, -0.23, -0.25]}, "large": {"atoms": 440, "nearest_image_Å": 23.7}}}, "notes_on_the_results": {"notes_with_values_in_HSE06_unless_they_name_another_method": ["As_Ge–v_Ge(-1) has another spin within 0.1 eV, so its spin is undecided.", "v_Ge(0) has another spin within 0.1 eV, so its spin is undecided.", "v_Ge(-1) has another spin within 0.1 eV, so its spin is undecided.", "v_Ge(-2) has another spin within 0.1 eV, so its spin is undecided."]}, "run_times": ["search of many r²SCAN relaxations, four at a time, in the small cell, 14 runs (63 to 64 atoms): 831 to 2,724 s each on 16 vCPUs (AMD EPYC).", "r²SCAN relaxation, in the main cell: 79 s on 32 vCPUs (AMD EPYC).", "r²SCAN relaxation, in the main cell, 69 runs: 6 to 17 s each on one H100.", "HSE06 band edges, in the primitive cell (2 atoms): 10 s on 32 vCPUs (AMD EPYC).", "r²SCAN band edges, in the primitive cell, 2 runs (2 atoms): 6 to 20 s each on 32 vCPUs (AMD EPYC).", "HSE06 relaxation, in the main cell, 7 runs: 16 to 73 s each on one H100.", "r²SCAN single point, in the main cell on 2×2×2 k-points: 239 s on 32 vCPUs (AMD EPYC).", "r²SCAN single point, in the main cell on 2×2×2 k-points, 15 runs: 10 to 23 s each on one H100.", "r²SCAN single point, in the main cell, 6 runs: 5 to 8 s each on one H100.", "r²SCAN relaxation, in the large cell, 6 runs: 14 to 63 s each on one H100."]}